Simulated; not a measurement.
{"formula": "Cu2In2Te3S", "space_group": "C2", "property": "surface energy and band edges", "of": {"face": "(1 1 0)", "terminations": ["half a plane of Cu, with Te at 0.47 Å beneath it as cut", "half a plane of Cu, with Te at 0.69 Å beneath it as cut"]}, "method": {"name": "r²SCAN+rVV10 on a slab", "program": "dft"}, "notes": ["The cut leaves half of one plane on each side, and a face that ends in a whole plane can have very different values.", "The cut breaks 6.1 Cu–Te (2.57 to 2.60 Å), 2.5 In–Te (2.79 Å) and 1.2 Cu–S (2.27 Å) bonds per nm², for the two new faces together.", "The slab's two sides differ, so its energy and stress are their means, and any pair of numbers is in the order of the terminations.", "The slab is bare and stoichiometric. A learned potential (PET-OMat) chose its cut.", "The values leave out spin–orbit coupling.", "The remaining notes are on the crystal's structure and ground state.", "r²SCAN+rVV10 puts Cu's and Ag's filled d levels too high, so such a compound's gap is typically 0.6 to 1.1 eV too narrow, and can close.", "With spin–orbit coupling a gap in r²SCAN+rVV10 is usually too narrow, so it needn't be nearer the real one than the gap without."], "caution": "Some of these results are doubtful; see the notes after them.", "structure": {"cell": {"a": 13.473, "b": 6.014, "c": 6.04, "beta": 116.6}, "sites": [["Cu", "4c", 0.1131, 0, 0.8351], ["In", "4c", 0.1203, 0.4564, 0.3844], ["Te", "2a", 0, 0.759, 0], ["Te", "4c", 0.2492, 0.7257, 0.7884], ["S", "2b", 0, 0.2036, 0.5]], "relaxed_in": "r²SCAN+rVV10", "starting_structure": "a calculated one from the Open Quantum Materials Database", "slab": {"atoms": 64, "thickness_A": 21.5, "surface_cell": {"a": 7.38, "b": 11.29, "gamma": 102.5}}}, "values": {"mean_surface_energy_J_per_m2": null, "ionisation_energy_eV": null, "electron_affinity_eV": null}, "ground_state": {"method": "r²SCAN+rVV10", "program": "dft", "energy_above_hull_meV_per_atom": 20, "magnetic_order": "none"}, "notes_on_the_results": {"notes": ["As cut, the slab seems to have an electric field inside, from a polar cut or from charge that passes between its sides, and it wasn't relaxed. Another termination of this face needn't have one. Such a field tilts a slab's levels, and makes its energy depend on its thickness. So its figures are unreliable, and none is given as a value."], "on_the_method": {"known_error": "None applies, since it gives no value."}}, "run_times": {"this_property": ["The learned potential PET-OMat, first guess at the structure, which DFT may not use (8 atoms): 6 s on 4 vCPUs (Intel Xeon).", "The learned potential PET-OMat, screening and relaxations of candidate slabs, 3 runs (at most 128 atoms): from 73 s (1 face) to 3.8 min (15 faces) on 16 vCPUs, summing to 7.1 min.", "r²SCAN+rVV10 single point, 18 runs: from 19 s (24 atoms, 9 k-points, cell with vacuum) to 5.4 min (64 atoms, 40 k-points, cell with vacuum) on 16 vCPUs, summing to 26 min.", "r²SCAN+rVV10 single point, 3 runs: from 30 s (8 atoms, 140 k-points) to 85 s (16 atoms, 105 k-points) on 4 vCPUs (Intel Xeon), summing to 2.6 min.", "r²SCAN+rVV10 single point (16 atoms, 520 k-points): 7 s on one H100 GPU.", "r²SCAN+rVV10 relaxation in a fixed cell, 6 runs (cell with vacuum): from 30 s (24 atoms, 12 k-points, 5 steps) to 2.7 min (64 atoms, 8 k-points, 7 steps) on 16 vCPUs (AMD EPYC), summing to 7.9 min.", "r²SCAN+rVV10 single point with band energies, 3 runs (cell with vacuum): from 74 s (32 atoms, 20 k-points, bands at 20 k-points) to 3.9 min (64 atoms, 15 k-points, bands at 14 k-points) on 16 vCPUs (AMD EPYC), summing to 6.5 min.", "r²SCAN+rVV10 single point with band energies, 2 runs (8 atoms, bands at 1 k-point): 14 s (75 k-points) and 19 s (5×5×5 k-mesh) on 4 vCPUs (AMD EPYC).", "HSE06 single point with band energies (8 atoms, 75 k-points, bands at 1 k-point): 33 s on 16 vCPUs (AMD EPYC).", "HSE06 single point, 3 runs: from 2.6 min (8 atoms, 75 k-points) to 11 min (24 atoms, 9 k-points, cell with vacuum) on 16 vCPUs, summing to 24 min.", "HSE06 single point (48 atoms, 6 k-points, cell with vacuum): 2.9 h on 32 vCPUs (AMD EPYC).", "Together these used 111 vCPU-hours and 7 s of an H100.", "These runs were for 5 cuts of its faces together."]}}